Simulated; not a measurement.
{"formula": "Fe2O(CO3)2", "space_group": "P321", "property": "electric field gradients and quadrupole couplings", "method": {"name": "r²SCAN+U (U = 2.5 eV on Fe)", "program": "dft", "known_error": "In our tests on 74 crystals, none a known magnet or with a U, 83 quadrupole couplings lay typically 10% from the measured ones, but small ones can be far off, and in four salts with nearly degenerate d orbitals Fe's Mössbauer splittings were mostly 1.6 to 3 times too large."}, "notes": ["The gradients are for atoms at rest. Vzz is the tensor's principal value of largest size. A coupling is the size of eQVzz/h, for the isotope's tabulated quadrupole moment Q (Stone, IAEA, INDC(NDS)-0833, 2021). A site's number counts its element's sites in the structure's order.", "The gradients are those of the magnetic state, whose order, uneven filling of the orbitals or slight distortion can give a site a gradient or an asymmetry that the structure's symmetry forbids. Where it makes a site's atoms differ, the largest is given. An NQR line leaves out the hyperfine field of that order, which would split it.", "The remaining notes are on the crystal's structure and ground state.", "In our tests on oxides, the gap in r²SCAN with a U missed measured ones by 0.5 eV on average, and was about as often too wide as too narrow.", "r²SCAN+U can choose the wrong magnetic order, or give one to a crystal that really has none."], "values": {"sites": {"Fe1": {"Vzz_1e21_V_per_m2": -8.26, "asymmetry": 0.0}, "Fe2": {"Vzz_1e21_V_per_m2": -5.56, "asymmetry": 0.0}, "Fe3": {"Vzz_1e21_V_per_m2": -7.68, "asymmetry": 0.0}, "C": {"Vzz_1e21_V_per_m2": 2.71, "asymmetry": 0.05}, "O1": {"Vzz_1e21_V_per_m2": 4.24, "asymmetry": 0.0, "Vzz_axis": "along c (towards a neighbouring Fe)", "isotope": "17O", "quadrupole_coupling_size_MHz": 2.62, "highest_NQR_line_MHz": 0.787}, "O2": {"Vzz_1e21_V_per_m2": 4.37, "asymmetry": 0.0, "Vzz_axis": "along c (towards a neighbouring Fe)", "isotope": "17O", "quadrupole_coupling_size_MHz": 2.71, "highest_NQR_line_MHz": 0.812}, "O3": {"Vzz_1e21_V_per_m2": 12.5, "asymmetry": 0.53, "Vzz_axis": "towards a neighbouring C", "isotope": "17O", "quadrupole_coupling_size_MHz": 7.74, "highest_NQR_line_MHz": 2.21}, "O4": {"Vzz_1e21_V_per_m2": 12.0, "asymmetry": 0.56, "Vzz_axis": "towards a neighbouring C", "isotope": "17O", "quadrupole_coupling_size_MHz": 7.4, "highest_NQR_line_MHz": 2.11}, "O5": {"Vzz_1e21_V_per_m2": 12.1, "asymmetry": 0.62, "Vzz_axis": "towards a neighbouring C", "isotope": "17O", "quadrupole_coupling_size_MHz": 7.51, "highest_NQR_line_MHz": 2.12}}}, "structure": {"cell": {"a": 8.19, "c": 10.177}, "sites": [["Fe", "2c", 0, 0, 0.1734], ["Fe", "2d", "1/3", "2/3", 0.276], ["Fe", "2d", "1/3", "2/3", 0.6234], ["C", "6g", 0.0106, 0.3368, 0.7438], ["O", "1a", 0, 0, 0], ["O", "2d", "1/3", "2/3", 0.4499], ["O", "6g", 0.085, 0.4995, 0.6896], ["O", "6g", 0.1017, 0.2483, 0.7517], ["O", "6g", 0.1574, 0.42, 0.2097]], "relaxed_in": "r²SCAN+U (U = 2.5 eV on Fe)", "starting_structure": "a calculated one from the Materials Project"}, "ground_state": {"method": "r²SCAN+U", "program": "dft", "energy_above_hull_meV_per_atom": 72, "magnetic_order": "antiferromagnetic"}, "notes_on_the_results": {"notes": ["By Löwdin's projections, O3's p orbital along the axis of Vzz holds 1.45 electrons, and the two across it 1.74 each on average; O4's p orbital along the axis of Vzz holds 1.45 electrons, and the two across it 1.73 each on average; O5's p orbital along the axis of Vzz holds 1.45 electrons, and the two across it 1.73 each on average. These counts move charge from anions to cations, so they compare only between sites with like neighbours, and to about 0.03 electron. In our tests such counts followed large changes of a gradient, but not always those of about 10%.", "The remaining notes are on the crystal's structure and ground state.", "The crystal's relaxation began in space group C2 with 33 atoms in the primitive cell, and ended within 0.03 Å of the higher symmetry of space group P321."]}, "run_times": {"this_property": ["r²SCAN+U single point with electric field gradients (33 atoms, 72 k-points, spin-polarised): 2.0 min on 16 vCPUs (AMD EPYC).", "r²SCAN+U single point (33 atoms, 72 k-points, spin-polarised): 2.6 min on 16 vCPUs (AMD EPYC).", "Together these used 74 vCPU-minutes."]}}